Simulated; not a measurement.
{"formula": "Fe3Al2Si4", "space_group": "Cmcm", "property": "formation and cohesive energy", "units": {"formation energy": "eV per atom", "cohesive energy": "eV per atom"}, "notes": ["The measured volume is a single paper's, mostly at room temperature, and other papers' can differ from it by 1 or 2%.", "These energies are for 0 K, without zero-point motion, and without spin–orbit coupling unless their method names it.", "The starting structure is a measured one from the Crystallography Open Database, with 18 atoms in the primitive cell.", "Each ground state has the lowest of a few collinear magnetic orders, which needn't be the real crystal's.", "A method without structure_from relaxed the crystal itself. Its time sums all of its runs on this crystal, with any search of magnetic orders. A method with structure_from starts from that ground state, whose runs its time leaves out, and so does one with relaxed_again_from, which then relaxes the crystal by its own method. Runs on elements and free atoms, which many crystals share, are mostly left out too. Machines differ, so like runs' times can differ severalfold. K-points are counted before symmetry."], "calculated": {"learned potentials": [{"method": "MACE-MPA-0 (a learned potential that was trained on PBE), at its own relaxed structure and not DFT's", "program": "UPET 0.3.1; MACE 0.3.16; ASE 3.30", "values": {"formation energy": -0.42}, "vCPU_hours": 0.91, "longest_run": "The learned potentials MACE-MPA-0, PET-MAD, PET-OMat and PET-OMATPES, relaxation in each (51 atoms): 73 s on 4 vCPUs (AMD EPYC)", "time_is_shared_with": ["PET-OMATPES", "PET-OMat"]}, {"method": "PET-OMat (a learned potential that was trained on PBE), at its own relaxed structure and not DFT's", "program": "UPET 0.3.1; MACE 0.3.16; ASE 3.30", "values": {"formation energy": -0.424}, "vCPU_hours": 0.91, "longest_run": "The learned potentials MACE-MPA-0, PET-MAD, PET-OMat and PET-OMATPES, relaxation in each (51 atoms): 73 s on 4 vCPUs (AMD EPYC)", "time_is_shared_with": ["PET-OMATPES", "MACE-MPA-0"]}, {"method": "PET-OMATPES (a learned potential that was trained on r²SCAN), at its own relaxed structure and not DFT's", "program": "UPET 0.3.1; MACE 0.3.16; ASE 3.30", "notes": ["In our tests against r²SCAN, PET-OMATPES's formation energies were typically 0.1 eV too high for each Fe (with a scatter of 0.15)."], "values": {"formation energy": -0.244}, "vCPU_hours": 0.91, "longest_run": "The learned potentials MACE-MPA-0, PET-MAD, PET-OMat and PET-OMATPES, relaxation in each (51 atoms): 73 s on 4 vCPUs (AMD EPYC)", "time_is_shared_with": ["PET-OMat", "MACE-MPA-0"]}], "the local density approximation": [{"method": "LDA", "program": "our DFT code", "notes": ["Its PAW files were made for PBE, and in tests two programs' LDA formation energies typically differed by 0.01 eV per atom, and by 0.02 in oxides."], "values": {"formation energy": -0.525}, "volume_above_measured_percent": -7.2, "magnetic_order": "none", "vCPU_hours": 0.88, "longest_run": "Our DFT code, LDA single point (18 atoms, 180 k-points, spin-polarised, light settings): 36 s on 4 vCPUs (AMD EPYC)"}], "GGAs": [{"method": "AM05", "program": "VASP 6.6.1", "values": {"formation energy": -0.543}, "volume_above_measured_percent": -5.4, "magnetic_order": "none", "notes_on_the_results": {"notes": ["Its formation energy is from hcp Fe (space group P6_3/mmc, antiferromagnetic in AM05, unlike the real metal; AM05 puts this form 46 meV per atom lower than bcc Fe), fcc Al (space group Fm-3m) and Si (space group Fd-3m)."]}}, {"method": "BLYP", "program": "our DFT code", "values": {"formation energy": -0.226}, "volume_above_measured_percent": 1.5, "magnetic_order": "none", "vCPU_hours": 0.83, "longest_run": "Our DFT code, BLYP single point (18 atoms, 144 k-points, spin-polarised, light settings): 41 s on 4 vCPUs (AMD EPYC)"}, {"method": "PBE", "program": "VASP 6.6.1", "values": {"formation energy": -0.429}, "volume_above_measured_percent": -2.4, "magnetic_order": "none"}, {"method": "PBE", "program": "our DFT code", "values": {"formation energy": -0.428}, "volume_above_measured_percent": -2.4, "magnetic_order": "none", "vCPU_hours": 0.94, "longest_run": "Our DFT code, PBE single point (18 atoms, 180 k-points, spin-polarised, light settings): 42 s on 4 vCPUs (AMD EPYC)"}, {"method": "PBEsol", "program": "our DFT code", "values": {"formation energy": -0.514}, "volume_above_measured_percent": -5.0, "magnetic_order": "none", "vCPU_hours": 0.8, "longest_run": "Our DFT code, PBEsol single point (18 atoms, 144 k-points, spin-polarised, light settings): 38 s on 4 vCPUs (AMD EPYC)", "notes_on_the_results": {"notes": ["Its formation energy is from hcp Fe (space group P6_3/mmc, antiferromagnetic in PBEsol, unlike the real metal; PBEsol puts this form 37 meV per atom lower than bcc Fe), fcc Al (space group Fm-3m) and Si (space group Fd-3m)."]}}, {"method": "PBEsol", "program": "VASP 6.6.1", "values": {"formation energy": -0.515}, "volume_above_measured_percent": -4.9, "magnetic_order": "none", "notes_on_the_results": {"notes": ["Its formation energy is from hcp Fe (space group P6_3/mmc, antiferromagnetic in PBEsol, unlike the real metal; PBEsol puts this form 36 meV per atom lower than bcc Fe), fcc Al (space group Fm-3m) and Si (space group Fd-3m)."]}}, {"method": "revPBE", "program": "our DFT code", "values": {"formation energy": -0.39}, "volume_above_measured_percent": -1.1, "magnetic_order": "none", "vCPU_hours": 0.88, "longest_run": "Our DFT code, revPBE single point (18 atoms, 144 k-points, spin-polarised, light settings): 45 s on 4 vCPUs (AMD EPYC)"}, {"method": "RPBE", "program": "our DFT code", "values": {"formation energy": -0.376}, "volume_above_measured_percent": -0.6, "magnetic_order": "none", "vCPU_hours": 0.86, "longest_run": "Our DFT code, RPBE single point (18 atoms, 144 k-points, spin-polarised, light settings): 42 s on 4 vCPUs (AMD EPYC)"}], "GGAs with dispersion forces": [{"method": "BEEF-vdW", "program": "VASP 6.6.1", "values": {"formation energy": -0.367}, "volume_above_measured_percent": -2.5, "magnetic_order": "none"}, {"method": "optB88-vdW", "program": "VASP 6.6.1", "values": {"formation energy": -0.356}, "volume_above_measured_percent": -2.0, "magnetic_order": "none"}, {"method": "PBE+D3", "program": "our DFT code", "values": {"formation energy": -0.524}, "volume_above_measured_percent": -5.5, "magnetic_order": "none", "vCPU_hours": 0.82, "longest_run": "Our DFT code, PBE+D3 single point (18 atoms, 162 k-points, spin-polarised, light settings): 45 s on 4 vCPUs (AMD EPYC)"}, {"method": "rev-vdW-DF2", "program": "VASP 6.6.1", "values": {"formation energy": -0.433}, "volume_above_measured_percent": -3.2, "magnetic_order": "none"}, {"method": "revPBE+D3", "program": "our DFT code", "values": {"formation energy": -0.58}, "volume_above_measured_percent": -7.1, "magnetic_order": "none", "vCPU_hours": 0.9, "longest_run": "Our DFT code, revPBE+D3 single point (18 atoms, 180 k-points, spin-polarised, light settings): 49 s on 4 vCPUs (AMD EPYC)"}, {"method": "rVV10", "program": "VASP 6.6.1", "values": {"formation energy": -0.334}, "volume_above_measured_percent": -1.3, "magnetic_order": "none"}, {"method": "vdW-DF-cx", "program": "VASP 6.6.1", "values": {"formation energy": -0.473}, "volume_above_measured_percent": -4.0, "magnetic_order": "none"}, {"method": "vdW-DF2", "program": "VASP 6.6.1", "values": {"formation energy": -0.152}, "volume_above_measured_percent": 2.9, "magnetic_order": "none"}, {"method": "vdW-DF3-opt2", "program": "VASP 6.6.1", "values": {"formation energy": -0.443}, "volume_above_measured_percent": -3.5, "magnetic_order": "none"}, {"method": "BEEF-vdW, with its ensemble's spread", "program": "VASP 6.6.1", "relaxed_again_from": "r²SCAN", "uncertainty_of_the_calculation": {"formation energy": 0.13}, "values": {"formation energy": -0.367}}], "meta-GGAs": [{"method": "LAK", "program": "VASP 6.6.1", "values": {"formation energy": -0.002}, "volume_above_measured_percent": -1.9, "magnetic_order": "antiferromagnetic"}, {"method": "MS2", "program": "VASP 6.6.1", "notes": ["In our tests on magnetic metals, MS2's runs in VASP on one structure settled in states up to 0.17 eV per atom apart."], "values": {"formation energy": -0.247}, "volume_above_measured_percent": -4.7, "magnetic_order": "antiferromagnetic, undecided"}, {"method": "OFR2", "program": "VASP 6.6.1", "notes": ["In our tests this functional took one or more elements, which it isn't run on, to energies that seem too low by over 0.1 eV per atom. A compound could do the same."], "values": {"formation energy": -0.374}, "volume_above_measured_percent": -4.9, "magnetic_order": "none"}, {"method": "revTPSS", "program": "VASP 6.6.1", "notes": ["In our tests this functional took one or more elements, which it isn't run on, to energies that seem too low by over 0.1 eV per atom. A compound could do the same."], "values": {"formation energy": -0.493}, "volume_above_measured_percent": -5.5, "magnetic_order": "none"}, {"method": "r²SCAN", "program": "our DFT code", "values": {"formation energy": -0.251, "cohesive energy": 4.68}, "volume_above_measured_percent": -4.9, "magnetic_order": "none", "vCPU_hours": 3.3, "longest_run": "Our DFT code, r²SCAN single point (18 atoms, 144 k-points, spin-polarised, light settings): 2.1 min on 16 vCPUs (AMD EPYC)"}, {"method": "r²SCAN", "program": "VASP 6.6.1", "values": {"formation energy": -0.25, "cohesive energy": 4.68}, "volume_above_measured_percent": -5.1, "magnetic_order": "none"}, {"method": "r²SCAN", "program": "ABINIT 10.8.3", "values": {"formation energy": -0.252}, "volume_above_measured_percent": -5.0, "magnetic_order": "none"}, {"method": "r²SCAN+D3", "program": "our DFT code", "values": {"formation energy": -0.301}, "volume_above_measured_percent": -6.3, "magnetic_order": "none", "vCPU_hours": 2.4, "longest_run": "Our DFT code, r²SCAN+D3 single point (18 atoms, 180 k-points, spin-polarised, light settings): 1.9 min on 16 vCPUs (Intel Xeon)"}, {"method": "r²SCAN+D4", "program": "our DFT code", "values": {"formation energy": -0.287}, "volume_above_measured_percent": -5.8, "magnetic_order": "none", "vCPU_hours": 3.2, "longest_run": "Our DFT code, r²SCAN+D4 single point (18 atoms, 162 k-points, spin-polarised, light settings): 3.1 min on 16 vCPUs (Intel Xeon)"}, {"method": "r²SCAN+rVV10", "program": "our DFT code", "values": {"formation energy": -0.268, "cohesive energy": 4.88}, "volume_above_measured_percent": -5.3, "magnetic_order": "none", "vCPU_hours": 2.8, "longest_run": "Our DFT code, r²SCAN+rVV10 single point (18 atoms, 162 k-points, spin-polarised, light settings): 1.9 min on 16 vCPUs (AMD EPYC)"}, {"method": "r²SCAN-L", "program": "VASP 6.6.1", "notes": ["In our tests this functional took one or more elements, which it isn't run on, to energies that seem too low by over 0.1 eV per atom. A compound could do the same."], "values": {"formation energy": -0.285}, "volume_above_measured_percent": -3.9, "magnetic_order": "none"}], "hybrid functionals": [{"method": "B3LYP", "program": "our DFT code", "values": {"formation energy": 0.044}, "volume_above_measured_percent": -3.1, "magnetic_order": "ferrimagnetic", "vCPU_hours": 20, "longest_run": "Our DFT code, B3LYP relaxation (18 atoms, 81 k-points, spin-polarised, 5 steps): 25 min on 16 vCPUs (AMD EPYC)"}, {"method": "HSE06", "program": "our DFT code", "values": {"formation energy": -0.017}, "volume_above_measured_percent": -6.3, "magnetic_order": "none", "vCPU_hours": 6.8, "longest_run": "Our DFT code, HSE06 relaxation (18 atoms, 81 k-points, 5 steps): 4.6 min on 16 vCPUs (AMD EPYC)"}, {"method": "HSE06+D3", "program": "our DFT code", "values": {"formation energy": -0.16}, "volume_above_measured_percent": -9.7, "magnetic_order": "none", "vCPU_hours": 21, "longest_run": "Our DFT code, HSE06+D3 relaxation (18 atoms, 81 k-points, spin-polarised, 6 steps): 23 min on 16 vCPUs (AMD EPYC)"}, {"method": "HSEsol", "program": "our DFT code", "values": {"formation energy": -0.113}, "volume_above_measured_percent": -7.9, "magnetic_order": "none", "vCPU_hours": 7.0, "longest_run": "Our DFT code, HSEsol single point (18 atoms, 81 k-points, spin-polarised): 5.0 min on 16 vCPUs (AMD EPYC)"}, {"method": "PBE0", "program": "our DFT code", "values": {"formation energy": -0.035}, "volume_above_measured_percent": -5.4, "magnetic_order": "ferrimagnetic", "vCPU_hours": 29, "longest_run": "Our DFT code, PBE0 single point (18 atoms, 81 k-points, spin-polarised): 42 min on 16 vCPUs (Intel Xeon)"}, {"method": "r²SCAN0", "program": "our DFT code", "values": {"formation energy": 0.093}, "volume_above_measured_percent": -1.7, "magnetic_order": "ferrimagnetic", "vCPU_hours": 35, "longest_run": "Our DFT code, r²SCAN0 relaxation (18 atoms, 81 k-points, spin-polarised, 8 steps): 62 min on 16 vCPUs (Intel Xeon)"}, {"method": "r²SCANh", "program": "our DFT code", "values": {"formation energy": -0.104}, "volume_above_measured_percent": -6.2, "magnetic_order": "none", "vCPU_hours": 30, "longest_run": "Our DFT code, r²SCANh relaxation (18 atoms, 81 k-points, spin-polarised, 5 steps): 32 min on 16 vCPUs (Intel Xeon)"}], "the RPA": [{"method": "RPA", "program": "VASP 6.6.1", "structure_from": "r²SCAN", "uncertainty_of_the_calculation": {"formation energy": 0.04, "cohesive energy": 0.21}, "notes": ["The RPA's orbitals, r²SCAN's and not PBEsol's, were chosen here partly because they matched measured energies and volumes slightly better, in tests that may have included this crystal."], "values": {"formation energy": -0.32, "cohesive energy": 4.42}}]}, "without_a_value": [{"methods": ["optB86b-vdW in VASP"], "why": "It ran, and gave no value of this that we count. Its report says: Elemental Fe couldn't be calculated in optB86b-vdW, so there is no formation energy."}, {"methods": ["PBE+U in our DFT code"], "why": "Our set-up doesn't run it: PBE+U's Hubbard U and elements' energies were fitted to oxides, and don't hold in an alloy."}, {"methods": ["SCAN in VASP"], "why": "Our set-up doesn't run it."}, {"methods": ["AFQMC on cohesion, on r²SCAN in our DFT code"], "why": "Our set-up doesn't run it: As it's set up here, AFQMC walks closed shells at one k-point, so it takes only an insulator without moments, and this crystal isn't one."}, {"methods": ["diffusion Monte Carlo on cohesion, on r²SCAN in our DFT code"], "why": "Our set-up doesn't run it: As it's set up here, diffusion Monte Carlo takes only an insulator without moments, and this crystal isn't one."}]}